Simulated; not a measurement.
{"title": "Cl• taking H from (*Ge)₂(*SiH)GeH, on Si₀.₅Ge₀.₅(100)-(2×1), with one H on each dimer atom", "sort": "abstraction by a radical", "process": "chemical etching, by neutral molecules or atoms in a vacuum, with no ions, light or solvent", "equation": "(*Ge)₂(*SiH)GeH + Cl(g) → (*Ge)₂(*SiH)Ge• + HCl(g)", "notation": "A star marks an atom that is bound to the rest of the solid, a dot a dangling bond, and (g) one molecule or atom in the gas.", "surface": "Si₀.₅Ge₀.₅(100)-(2×1), with one H on each dimer atom.", "molecules": ["Cl, chlorine atom"], "series": [{"series": "A radical takes an atom from the surface (the surface: Si₀.₅Ge₀.₅(100)-(2×1), with one H on each dimer atom; the site: 1; the bond: to H; the atom's end groups: H; the atom's bonds to the solid: 3)", "what_changes": "the etchant", "here": "Cl"}, {"series": "A radical takes an atom from the surface (the etchant: Cl; the atom's end groups: H; the atom's bonds to the solid: 3; the kind of bond: an end group's)", "what_changes": "the surface and its site", "here": "Si₀.₅Ge₀.₅(100)-(2×1), with one H on each dimer atom; site 1; (*Ge)₂(*SiH)GeH; bond to H"}], "method": {"slab": "The slab was cut from the bulk crystal, with 7 atomic layers and an H-capped back. The lowest 2 layers and their H are held. For this record DFT relaxed all but the 32 held atoms of the slab's 80 (Ge₂₈Si₂₈H₂₄), in a periodic cell of 11.07 by 11.07 Å at 90° (1.22 nm²) that is 27.5 Å high. The cell's sides and the held atoms' places were set beforehand, with our DFT code, another plane-wave PAW code.", "dft": "Plane-wave PAW DFT in VASP 6.6.1, with a cutoff of 500 eV, a 2×2 mesh of k-points shifted from Γ by 0.5 and 0.5 of a step, Gaussian smearing of 0.01 eV and a dipole correction. Each gas is one molecule in a box, at the same cutoff. The PAW datasets are VASP's Cl_h, Ge_GW, Ge_d, H_GW and Si, whose projectors are applied in real space on slabs. Of an element's two, the one with the d shell as valence is for its atoms in the bonds that the search named, those that leave, those bound to N, O or F before the step, and a gas's. Structures were converged on r²SCAN+rVV10's own forces, to 0.03 eV/Å unless a doubt says otherwise, by our optimiser, in which a learned potential only chooses the next point. Each energy is then a single point from a fresh start, with its total moment held at a whole number. Where a closed shell on a slab had orbitals that polarise easily, or a narrow gap, a start with opposed moments was tried too, and a triplet if that won, if the gap was narrow or, in r²SCAN+rVV10, if one atom had filled and empty levels close together. A molecule with a small gap was tried at other total moments. Other methods began from r²SCAN+rVV10's moments, and on a slab kept an open shell's total. The lowest state is given, and that search can miss a lower one. The values in HSE06-D3(BJ), rev-vdW-DF2 and RPBE are such single points on r²SCAN+rVV10's structures, and not those methods' own minima or saddles. RPBE has no dispersion term, so can put a state that dispersion binds, as it does a large adsorbed molecule, far too high. Short launches in RPBE start each run, seed its spins, and print the charges of r²SCAN+rVV10's orbitals, which they then hold still. Their energies and forces, of which VASP can warn, aren't used. HSE06's exact exchange is on VASP's coarser grid (PRECFOCK = Fast), which by an estimate puts about 1% of such cases off by 0.02 to 0.05 eV, or over 10% of a small value.", "search": "Paths were searched with the potential PET-MAD (PET-MAD-S 1.6, learned from r²SCAN without spin), with D3(BJ) added. From 1 choice of reacting atoms it relaxed 108 poses with the bonds half made, tried to climb from 14 of them to saddles, and drove the bonds from 10 other starts, and found 14 paths, repeats included. One of the lowest paths was then tried in DFT. A lower path, or another reaction altogether, may exist. Any barrier between the gas and the path's start wasn't searched for in DFT. Beside those counts, a second search from 32 new starts, with another learned potential, offered DFT one further path. The lowest product was also sought by a second search, from new starts.", "zero_point_terms": "They are harmonic, from the vibrations of 7 atoms at and around the reacting bonds, with all the others held. DFT's are from central differences of 0.03 Å, which soften the turning of an X–H, so that a free H₂'s or HF's reads up to about 200i cm⁻¹. "}, "known_errors": ["For five abstractions of H from silanes and germane by H or Br atoms in the gas, whose measured activation energies are 0.03 to 0.22 eV, r²SCAN+rVV10 and HSE06-D3(BJ) gave no barrier, and CCSD(T) on r²SCAN+rVV10's paths was 67% too low, so all missed our mark. These checks, and any counts of repeated searches, are from calculations in our DFT code, another code. The quickest 26 of 28 steps that were searched afresh in both codes had the same sort of outcome, though in one a search found only a part of the path. Their r²SCAN+rVV10 barriers and other energies differed by a mean 0.018 eV (under 2%), and by at most 0.05 eV but for two reaction energies (0.13 and 0.28 eV), whose searches probably found different products. The other 2 weren't compared.", "In a random 44 steps with a whole barrier, a harder search from another seed moved that by a mean 0.04 eV (3%), and lowered no highest saddle by over 0.05 eV, but in two it found only a barrier 0.3 or 0.5 eV (5 or 48%) higher. Of eight with a partial or stray path, it lowered one by 1.05 eV (75% of those barriers' mean). Of 11 with no barrier, it gave a saddle in one. ", "Energies are electronic ones, extrapolated to no smearing, with no zero-point, thermal or entropy terms and no spin–orbit coupling. They hold for this slab and coverage, and the slab's size wasn't varied for this case."], "doubts": ["Semilocal DFT spreads an unpaired electron too widely, which usually lowers a radical's barriers, and can remove them.", "Spin–orbit coupling is left out. It lowers a free halogen atom more than a bound one, so energies from the gas are too low, slightly for Cl and most for I.", "The alloy is one random arrangement, with each layer half Ge and every dimer Si–Ge, whereas Ge gathers at a real face.", "Some of these results are doubtful; see the notes after them."], "reacting_bonds": {"mechanism_searched": "The radical takes H from Ge, and leaves with it.", "site_and_mechanism": "directly", "bonds_to_form": ["Cl81–H76"], "bonds_to_break": ["Ge52–H76"]}, "outcome": "No barrier was found along this path. DFT followed it downhill to the reacted state. It starts 0.39 eV below the reactants apart, with the gas's nearest atom 3.0 Å from one of the surface's. The step's largest rise is from the path's end to the products apart.", "values": [{"quantity": "barrier from the path's start to its end", "definition": "No saddle was found, in r²SCAN+rVV10. The other methods didn't test that.", "eV": {"r²SCAN+rVV10": 0.0}}, {"quantity": "largest rise", "definition": "Each method's own largest rise from one state to a later one, between the reactants and the products, among the states that it calculated. In r²SCAN+rVV10 it's from the path's end to the products apart.", "eV": {"r²SCAN+rVV10": 0.23, "HSE06-D3(BJ)": 0.26, "rev-vdW-DF2": 0.23, "RPBE": 0.0}, "agreement": "The slab's 3 methods with dispersion span 0.03 eV, or 13% of r²SCAN+rVV10's value.", "zero_point_term_to_add_eV": {"r²SCAN+rVV10": -0.02}}, {"quantity": "reaction energy", "definition": "The energy of the products apart less that of the reactants apart. It's negative where the step releases energy. The surface after was relaxed from this path's end, and may not be in its lowest form.", "eV": {"r²SCAN+rVV10": -1.4, "HSE06-D3(BJ)": -1.41, "rev-vdW-DF2": -1.49, "RPBE": -1.51}, "agreement": "The slab's 3 methods with dispersion agree on the sign, and span 0.09 eV, or 6% of r²SCAN+rVV10's value. RPBE, without dispersion, has the same sign as r²SCAN+rVV10.", "zero_point_term_to_add_eV": {"r²SCAN+rVV10": -0.02}}, {"quantity": "reaction energy before anything leaves", "definition": "The energy of the path's end less that of the reactants apart.", "eV": {"r²SCAN+rVV10": -1.62, "HSE06-D3(BJ)": -1.67, "rev-vdW-DF2": -1.73, "RPBE": -1.43}, "agreement": "The slab's 3 methods with dispersion agree on the sign, and span 0.11 eV, or 7% of r²SCAN+rVV10's value. RPBE, without dispersion, has the same sign as r²SCAN+rVV10.", "zero_point_term_to_add_eV": {"r²SCAN+rVV10": 0.0}}, {"quantity": "desorption energy of what leaves", "definition": "The energy of the products apart less that of the path's end. It includes the surface's relaxation afterwards, and no barrier to it was searched for.", "eV": {"r²SCAN+rVV10": 0.23, "HSE06-D3(BJ)": 0.26, "rev-vdW-DF2": 0.23, "RPBE": -0.08}, "agreement": "The slab's 3 methods with dispersion agree on the sign, and span 0.03 eV, or 13% of r²SCAN+rVV10's value. RPBE, without dispersion, has the opposite sign to r²SCAN+rVV10.", "zero_point_term_to_add_eV": {"r²SCAN+rVV10": -0.02}}], "notes": ["A separate search over sites and conformers found no product of this equation alone that lies more than 0.05 eV below this path's."], "states": {"about": "All of these are r²SCAN+rVV10's, unless a key names another method. An atom's number is its place in the cell, and a bonded neighbour is any atom within about 1.3 times the sum of the covalent radii, which at a saddle can be a mere contact. Energies count from the surface before the step, with any arriving gas far away. Stiff vibrations are the harmonic ones above 1300 cm⁻¹, of the atoms around the reacting bonds alone. An atom's moment is that within its Voronoi cell. A slab's gap and edges are those of the whole thin slab at its k-points, surface states and underside included, so they aren't the material's own. Those points omit Γ, so they can overstate even the slab's gap, and serve only to compare states. Where a molecule has no bound empty level, its LUMO is a state of its box. The dipole is the whole cell's, and is positive where its positive end is on top. Bader's charges are left out where their basins were doubtful, and on a slab with covalent bonds between like atoms, where their signs can mislead. Hirshfeld's are on another scale, and are usually several times smaller. ", "in_order": [{"state": "the surface before the step", "is": "a minimum", "lengths_Å": {"Ge52–H76": 1.54}, "stiff_vibrations_per_cm": [2055, 2156], "bonded_neighbours_Å": {"Ge52": "H76 1.54, Ge44 2.44, Ge45 2.45, Si49 2.45", "H76": "Ge52 1.54"}, "hirshfeld_charges_e": {"Ge52": 0.06, "H76": -0.06}, "gap_eV": {"r²SCAN+rVV10": 1.68, "HSE06-D3(BJ)": 2.07}, "band_edges_from_the_vacuum_eV": {"r²SCAN+rVV10": {"highest_filled": -5.06, "lowest_empty": -3.38}, "HSE06-D3(BJ)": {"highest_filled": -5.27, "lowest_empty": -3.2}}, "dipole_e_Å": 0.01}, {"state": "the arriving gas", "is": "an atom of Cl", "bonded_neighbours_Å": {"Cl81": "none"}, "hirshfeld_charges_e": {"Cl81": 0.0}, "moments_muB": {"molecule": 1.0, "Cl81": 1.0}}, {"state": "the path's start", "is": "no minimum, but the point from which DFT's free relaxation began, as the potential's search placed it", "energy_eV": -0.39, "lengths_Å": {"Cl81–H76": 3.01, "Ge52–H76": 1.53}}, {"state": "the path's end", "is": "a minimum", "energy_eV": -1.62, "lengths_Å": {"Cl81–H76": 1.3, "Ge52–H76": 2.46}, "stiff_vibrations_per_cm": [2161, 2526], "bonded_neighbours_Å": {"Ge52": "Ge44 2.44, Ge45 2.46, Si49 2.46", "H76": "Cl81 1.30", "Cl81": "H76 1.30"}, "hirshfeld_charges_e": {"Ge52": 0.02, "H76": 0.05, "Cl81": -0.08}, "moments_muB": {"cell": 1.0, "Ge52": 0.46, "H76": 0.12}, "gap_eV": {"r²SCAN+rVV10": 0.8, "HSE06-D3(BJ)": 1.15}, "dipole_e_Å": -0.16}, {"state": "the surface after the step", "is": "a minimum", "stiff_vibrations_per_cm": [2157], "bonded_neighbours_Å": {"Ge52": "Ge44 2.45, Ge45 2.46, Si49 2.46"}, "hirshfeld_charges_e": {"Ge52": 0.01}, "moments_muB": {"cell": 1.0, "Ge52": 0.59}, "gap_eV": {"r²SCAN+rVV10": 0.89, "HSE06-D3(BJ)": 1.23}, "band_edges_from_the_vacuum_eV": {"r²SCAN+rVV10": {"highest_filled": -4.99, "lowest_empty": -4.1}, "HSE06-D3(BJ)": {"highest_filled": -5.14, "lowest_empty": -3.91}}, "dipole_e_Å": -0.01}, {"state": "the leaving gas", "is": "a molecule of HCl", "lengths_Å": {"Cl81–H76": 1.28}, "stiff_vibrations_per_cm": [2970], "bonded_neighbours_Å": {"H76": "Cl81 1.28", "Cl81": "H76 1.28"}, "hirshfeld_charges_e": {"H76": 0.11, "Cl81": -0.11}, "homo_lumo_gap_eV": {"r²SCAN+rVV10": 7.8, "HSE06-D3(BJ)": 8.31}}]}, "structures": {"about": "Positions in Å of the reacting groups and the atoms that hold them, with the vacuum along +z. The minima and saddles are r²SCAN+rVV10's. The slab is periodic in its plane, so two bonded atoms may be printed a cell apart.", "the path's start": "Ge44 6.83 1.45 13.96; Ge45 9.63 4.24 13.87; Si49 6.07 5.08 15.15; Ge52 7.78 3.33 15.21; H76 8.19 2.98 16.65; Cl81 8.35 2.83 19.65", "the path's end": "Ge44 6.83 1.42 13.94; Ge45 9.64 4.24 13.86; Si49 6.04 5.10 15.12; Ge52 7.76 3.33 15.14; H76 9.53 2.91 16.80; Cl81 10.64 2.69 17.44"}, "notes_on_the_results": {"doubts": ["Off the path, the search met a minimum at -1.99 eV in r²SCAN+rVV10, in which bonds have already changed (Si47–Cl81 formed). So there may be an easier way, and no value counts from it."]}, "run_times": ["search for the step's paths with the learned potential PET-MAD and D3(BJ) (81 atoms): 583 s on 16 vCPUs (AMD EPYC).", "starts for a second search with the learned potential PET-MAD and D3(BJ) (81 atoms): 188 s on 8 vCPUs (AMD EPYC).", "searches for saddles and their ends with a learned potential, and not DFT (81 atoms): 16 s on one shared H100.", "single points on a second search's paths with the learned potential PET-MAD and D3(BJ) (81 atoms): 34 s on 4 vCPUs (AMD EPYC).", "r²SCAN+rVV10 relaxation in VASP, with the learned potential PET-MAD choosing the steps, 7 runs (79 to 81 atoms): 362 to 5,632 s each on 32 vCPUs (AMD EPYC, Intel Xeon).", "r²SCAN+rVV10 single point in VASP, after a rough start in RPBE, 9 runs (79 to 81 atoms): 274 to 3,942 s each on 32 vCPUs (AMD EPYC, Intel Xeon).", "r²SCAN+rVV10 relaxation of a molecule in VASP, with the learned potential PET-MAD choosing the steps, 2 runs (1 to 2 atoms): 72 to 99 s each on 8 vCPUs (AMD EPYC).", "r²SCAN+rVV10 single point of a molecule in VASP, after a rough start in RPBE, 2 runs (1 to 2 atoms): 108 to 266 s each on 8 vCPUs (AMD EPYC).", "r²SCAN+rVV10 search for saddles and their ends in VASP, with the learned potential PET-MAD choosing the steps (81 atoms): 10,969 s on 32 vCPUs (AMD EPYC).", "search for the lowest product with the learned potential PET-MAD and D3(BJ) (81 atoms): 72 s on 16 vCPUs (AMD EPYC).", "first guesses at the step's saddles with the learned potential PET-MAD and D3(BJ) (81 atoms): 184 s on 16 vCPUs (AMD EPYC).", "relaxations with a learned potential, and not DFT (79 atoms): 4 s on one shared H100.", "checks of the proposed structures with the learned potential PET-MAD and D3(BJ) (81 atoms): 27 s on 8 vCPUs (AMD EPYC).", "rev-vdW-DF2 single point of a molecule in VASP, after a rough start in RPBE, 2 runs (1 to 2 atoms): 44 to 163 s each on 8 vCPUs (AMD EPYC, Intel Xeon).", "RPBE single point of a molecule in VASP, after a rough start in RPBE, 2 runs (1 to 2 atoms): 16 to 61 s each on 8 vCPUs (Intel Xeon).", "HSE06-D3(BJ) single point of a molecule in VASP, after a rough start in RPBE, 2 runs (1 to 2 atoms): 28 to 149 s each on 8 vCPUs (AMD EPYC, Intel Xeon).", "rev-vdW-DF2 single point in VASP, after a rough start in RPBE (80 atoms): 432 s on 16 vCPUs (Intel Xeon).", "RPBE single point in VASP, after a rough start in RPBE (80 atoms): 248 s on 16 vCPUs (Intel Xeon).", "HSE06-D3(BJ) single point in VASP, after a rough start in RPBE, 4 runs (79 to 81 atoms): 1,375 to 2,704 s each on 32 vCPUs (AMD EPYC).", "rev-vdW-DF2 single point in VASP, after a rough start in RPBE, 3 runs (79 to 81 atoms): 243 to 444 s each on 32 vCPUs (AMD EPYC).", "RPBE single point in VASP, after a rough start in RPBE, 3 runs (79 to 81 atoms): 280 to 303 s each on 32 vCPUs (AMD EPYC, Intel Xeon).", "r²SCAN+rVV10 force constants by finite differences in VASP, 4 runs (79 to 81 atoms): 4,258 to 7,772 s each on 32 vCPUs (AMD EPYC).", "r²SCAN+rVV10 force constants by finite differences in VASP, 2 runs (1 to 2 atoms): 250 to 495 s each on 8 vCPUs (Intel Xeon)."]}